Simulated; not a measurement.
{"formula": "Bi3In4S10", "space_group": "P-1", "property": "orbital make-up of the electronic states", "method": {"name": "r²SCAN, with Löwdin's projections of the states", "program": "our DFT code", "known_error": "In our tests on 61 crystals, our DFT code and VASP agreed within 0.05 eV on a centre and 1 point on a share nine times in ten, but another choice of orbitals often changes a share by 10 to 60% of itself, and typically moves a centre by 0.1 eV, or by 0.3 for an early metal's d and 0.7 for a metal's p."}, "notes": ["Our DFT code projects the states on free atoms' orbitals, made orthogonal by Löwdin's method, and our own script averages over energy, so counts and shares are approximate.", "A shell's centre is the mean energy of the middle 80% of its filled states, over all its element's atoms, and its marks are the means around their 10% and 90% points. Its count includes its share of the bonds, so a formally empty shell has one too.", "Energies are from the valence-band top, and states are counted down to −17 eV. A shell may have gaps between its marks, so its centre is a mean and needn't be a level. Weight in a distant band can pull a mark far out, and the centre too.", "The shares of the highest filled and the lowest empty state are means over any states that are degenerate with them. Those within 0.3 eV can differ, since a flatter band nearby can outweigh that state.", "The rest of the states lies in shells that aren't named, such as most elements' outer s, or in no orbital, as between the atoms.", "These states are calculated without spin–orbit coupling, which would split Bi 6p and In 5p.", "The remaining notes are on the crystal's structure and ground state.", "Without spin–orbit coupling, the gap in r²SCAN of a compound of Pb, Bi or Po can be far wider than the real one, as it is in PbTe and Bi₂Te₃.", "With spin–orbit coupling a gap in r²SCAN is usually too narrow, so it needn't be nearer the real one than the gap without."], "caution": "The crystal's structure or ground state is in some doubt; see the notes after the results.", "values": {"filled_shells": {"Bi 6s": {"electrons_per_atom": 1.9, "centre_eV": -10.37, "lower_mark_eV": -13.8, "upper_mark_eV": -4.5}, "Bi 6p": {"electrons_per_atom": 2.2, "centre_eV": null, "lower_mark_eV": null, "upper_mark_eV": -1.1}, "In 5s": {"electrons_per_atom": 0.9, "centre_eV": -6.18, "lower_mark_eV": -12.9, "upper_mark_eV": -3.6}, "In 5p": {"electrons_per_atom": 1.5, "centre_eV": null, "lower_mark_eV": null, "upper_mark_eV": -1.9}, "S 3p": {"electrons_per_atom": 4.7, "centre_eV": -2.55, "lower_mark_eV": -5.3, "upper_mark_eV": -0.9}}, "shares_within_0.3_eV_of_the_valence_band_top_percent": {"Bi 6p": 46, "S 3p": 46, "Bi 6s": 2, "In 5p": 2, "In 5s": 2, "the rest": 3}, "shares_within_0.3_eV_of_the_conduction_band_bottom_percent": {"Bi 6p": 36, "S 3p": 26, "In 5s": 21, "In 5p": 3, "Bi 6s": 1, "the rest": 12}, "shares_of_the_highest_filled_state_percent": {"Bi 6p": 46, "S 3p": 46, "Bi 6s": 3, "In 5s": 2, "In 5p": 1, "the rest": 3}, "shares_of_the_lowest_empty_state_percent": {"Bi 6p": 44, "S 3p": 19, "In 5s": 16, "In 5p": 4, "Bi 6s": 1, "the rest": 15}}, "structure": {"cell": {"a": 7.705, "b": 11.677, "c": 17.923, "alpha": 82.18, "beta": 89.96, "gamma": 89.96}, "sites": [["Bi", "2i", 0.0764, 0.247, 0.1163], ["Bi", "2i", 0.1242, 0.4443, 0.8117], ["Bi", "2i", 0.1271, 0.3099, 0.3659], ["Bi", "2i", 0.3276, 0.751, 0.8837], ["Bi", "2i", 0.3748, 0.5397, 0.1894], ["Bi", "2i", 0.3763, 0.6893, 0.6342], ["In", "2i", 0.1254, 0.0892, 0.7618], ["In", "2i", 0.125, 0.4026, 0.5798], ["In", "2i", 0.1248, 0.957, 0.4153], ["In", "2i", 0.1286, 0.8754, 0.0598], ["In", "2i", 0.3745, 0.0435, 0.5842], ["In", "2i", 0.375, 0.5993, 0.4199], ["In", "2i", 0.3759, 0.9161, 0.2372], ["In", "2i", 0.3786, 0.1277, 0.9457], ["S", "2i", 0.1198, 0.2622, 0.9715], ["S", "2i", 0.1198, 0.4789, 0.1022], ["S", "2i", 0.1225, 0.0453, 0.2725], ["S", "2i", 0.1244, 0.6678, 0.7405], ["S", "2i", 0.1252, 0.1859, 0.6188], ["S", "2i", 0.125, 0.6173, 0.5235], ["S", "2i", 0.1253, 0.8974, 0.5603], ["S", "2i", 0.1249, 0.9797, 0.9133], ["S", "2i", 0.1261, 0.7807, 0.1971], ["S", "2i", 0.1268, 0.543, 0.3305], ["S", "2i", 0.3686, 0.5193, 0.8976], ["S", "2i", 0.3702, 0.7327, 0.0278], ["S", "2i", 0.3723, 0.9556, 0.7275], ["S", "2i", 0.3753, 0.1028, 0.4391], ["S", "2i", 0.3747, 0.2196, 0.8069], ["S", "2i", 0.3753, 0.3836, 0.4767], ["S", "2i", 0.3765, 0.0178, 0.0863], ["S", "2i", 0.3756, 0.3215, 0.257], ["S", "2i", 0.3763, 0.4563, 0.67], ["S", "2i", 0.3756, 0.8163, 0.3804]], "relaxed_in": "r²SCAN", "starting_structure": "a calculated one from the Materials Project"}, "ground_state": {"method": "r²SCAN", "program": "our DFT code", "energy_above_hull_meV_per_atom": 9, "magnetic_order": "none"}, "notes_on_the_results": {"notes": ["Part of Bi 6p lies far down, among the s bands, which pull its lower mark down to −11.1 eV, and can pull its centre too, which comes out at −3.98 eV, so neither is given as a value.", "Part of In 5p lies far down, among the s bands, which pull its lower mark down to −13.2 eV, and can pull its centre too, which comes out at −6.38 eV, so neither is given as a value.", "The remaining notes are on the crystal's structure and ground state.", "The crystal's relaxation began in space group P1 with 68 atoms in the primitive cell, and ended within 0.03 Å of the higher symmetry of space group P-1.", "The ground state's band edges weren't searched for again with spin–orbit coupling, so its gap with that may be too wide."]}, "run_times": {"this_property": ["Our DFT code, r²SCAN single point with density of states (68 atoms, 36 k-points, 160-point k-mesh for the density of states): 33 min on 16 vCPUs (AMD EPYC)."]}}